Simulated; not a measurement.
{"formula": "Ti0.233Zr0.767C", "space_group": "Fm-3m", "property": "random alloy", "of": {"alloy": "Ti1-xZrxC", "x": 0.767}, "method": {"name": "r²SCAN on a special quasirandom cell of 60 atoms, at 0 K and without the entropy of mixing", "program": "The DFT code, and icet 4.0 for the arrangement", "known_error": "We have no test on such alloys, and in our tests on eight alloys of two metals, the mixing energy missed the measured or fitted one by 17 meV per atom on average, and by 48 in Cu–Au."}, "notes": ["Neither end member was found to have moments, and the cell was calculated without spin.", "The distances are means over each shared site's 6 nearest atoms."], "values": {"mixing_energy_meV_per_atom": 53.7, "interaction_parameter_eV_per_shared_site": 0.6, "formation_energy_eV_per_atom": -0.944, "density_g_per_cm3": 6.22, "volume_Å3_per_atom": 12.43, "volume_above_vegards_law_percent": 0.8, "mean_nearest_neighbour_distances_Å": {"Ti–C": 2.27, "Zr–C": 2.33}}, "structure": {"cell": {"a": 4.634}, "sites": [[{"Ti": 0.233, "Zr": 0.767}, "4a", 0, 0, 0], ["C", "4b", 0.5, 0.5, 0.5]], "relaxed_in": "r²SCAN", "starting_structure": "one between the relaxed TiC and ZrC, both begun in the structure of TiC, which is a measured one from the Crystallography Open Database"}, "ground_state": {"method": "r²SCAN", "program": "dft", "energy_above_hull_meV_per_atom": 54}, "notes_on_the_results": {"notes": ["The mixing energy takes the end members on the cell's own k-points, and would be 54.0 meV per atom with them on their usual meshes. In our tests on small cells of metals, the k-points left errors of up to 4 meV per atom in the mixing energy.", "The structure is the supercell's average, in TiC's symmetry, and the atoms lie up to 0.10 Å from its sites. A learned potential took the relaxation's first steps, and DFT finished it.", "The formation energy is relative to ω-Ti (lower in r²SCAN than its usual form), ω-Zr (lower in r²SCAN than its usual form) and graphite."]}, "run_times": {"this_property": ["r²SCAN single point, 4 runs (2 atoms): from 4 s (432 k-points, spin-polarised) to 6 s (14×14×14 k-mesh, spin-polarised, light settings) on 4 vCPUs (Intel Xeon), summing to 19 s.", "r²SCAN relaxation, 2 runs (2 atoms): 6 s (16×16×16 k-mesh, 5 steps) and 10 s (22×22×22 k-mesh, 4 steps) on 4 vCPUs (Intel Xeon).", "r²SCAN single point with band energies (2 atoms, 13×13×13 k-mesh, bands at 298 k-points): 6 s on 4 vCPUs (Intel Xeon).", "The learned potential PET-MAD, first guess at the structure, which DFT may not use (2 atoms): 13 s on 4 vCPUs (AMD EPYC).", "r²SCAN single point, 6 runs (2 atoms): from 5 s (2,000 k-points, light settings) to 27 s (4,500 k-points) on 4 vCPUs (Intel Xeon), summing to 72 s.", "r²SCAN single point (60 atoms, 150 k-points): 3.9 min on 16 vCPUs (Intel Xeon).", "r²SCAN relaxation, 2 runs (2 atoms, 4 steps): 11 s (15×15×15 k-mesh) and 13 s (20×20×20 k-mesh) on 4 vCPUs (Intel Xeon).", "r²SCAN relaxation (60 atoms, 4×4×4 k-mesh, 4 steps): 3.1 min on 16 vCPUs (Intel Xeon).", "r²SCAN single point with band energies (2 atoms, 12×12×12 k-mesh, bands at 256 k-points): 3 s on 4 vCPUs (AMD EPYC 9R45).", "The learned potential PET-MAD, relaxations of the shaken end members, with the choice of their supercell (60 atoms): 43 s on 4 vCPUs (AMD EPYC).", "icet and the learned potential PET-MAD, search for a special quasirandom structure, and its relaxation to start DFT from (60 atoms): 30 s on 4 vCPUs (AMD EPYC).", "Together these used 2.1 vCPU-hours.", "Its runs, timed or not, include those on its pure end members."]}}